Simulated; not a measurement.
{"formula": "LaRuC2", "space_group": "Amm2", "property": "electric field gradients and quadrupole couplings", "method": {"name": "r²SCAN", "program": "dft", "known_error": "In our tests on 74 crystals, 83 quadrupole couplings of various elements lay typically 10% from the measured ones, and within 25% four times in five, though small ones can be far off."}, "notes": ["The gradients are for atoms at rest. Vzz is the tensor's principal value of largest size. A coupling is the size of eQVzz/h, for the isotope's tabulated quadrupole moment Q (Stone, IAEA, INDC(NDS)-0833, 2021)."], "caution": "Some of these results are doubtful; see the notes after them.", "structure": {"cell": {"a": 4.098, "b": 4.747, "c": 6.262}, "sites": [["La", "2a", 0, 0, 0], ["Ru", "2b", 0.5, 0, 0.3813], ["C", "4e", 0.5, 0.1454, 0.7034]], "relaxed_in": "r²SCAN", "starting_structure": "a calculated one from the Alexandria database"}, "values": {"sites": {"La": {"Vzz_1e21_V_per_m2": -8.49, "asymmetry": 0.2, "Vzz_axis": "along a", "isotope": "139La", "quadrupole_coupling_size_MHz": 42.3, "highest_NQR_line_MHz": 9.02}, "Ru": {"Vzz_1e21_V_per_m2": 13.6, "asymmetry": 0.87, "isotope": "101Ru", "quadrupole_coupling_size_MHz": 151, "highest_NQR_line_MHz": 40.7}, "C": {"Vzz_1e21_V_per_m2": -2.77, "asymmetry": 0.8}}}, "ground_state": {"method": "r²SCAN", "program": "dft", "energy_above_hull_meV_per_atom": 44, "magnetic_order": "none"}, "notes_on_the_results": {"notes": ["At Ru and C, a coarser mesh of k-points may change the gradient by up to a quarter, or by 0.04 × 10²¹ V/m² where it is small.", "Where the asymmetry is near 1, Vzz's sign and axis say little.", "The remaining notes are on the crystal's structure and ground state.", "Another structure of this formula, one built by analogy with a form of GdRuC₂, in space group Cmcm, lies 18 meV per atom below the crystal."]}, "run_times": {"this_property": ["r²SCAN single point with electric field gradients, 2 runs (4 atoms): 17 s (6,048 k-points) and 26 s (16,128 k-points) on 16 vCPUs (AMD EPYC)."]}}